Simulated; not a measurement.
{"formula": "Ba2TiSe4", "space_group": "I4/mmm", "property": "relaxed structure and formation energy", "method": {"name": "r²SCAN+rVV10", "program": "dft"}, "notes": ["A learned potential took the relaxation's first steps, and DFT finished it. No distortion of lower symmetry was looked for, except any that an order of spins or orbitals brings, so the crystal may be unstable against one.", "The hull is built from a list of measured and predicted phases of these elements, in the same method. Most of those were relaxed by a learned potential and then loosely by DFT, which in a few left the potential's cell as it was.", "In our tests the cohesive energies of 22 transition metals missed by 0.4 eV per atom on average, and a compound carries its elements' errors in proportion.", "A label such as Se1 counts that element's sites, in the structure's order.", "The formation energy is relative to bcc Ba, ω-Ti (lower in r²SCAN+rVV10 than its usual form) and trigonal Se."], "caution": "Some of these results are doubtful; see the notes after them.", "structure": {"cell": {"a": 4.951, "c": 16.353}, "sites": [["Ba", "4e", 0, 0, 0.3575], ["Ti", "2a", 0, 0, 0], ["Se", "4c", 0, 0.5, 0], ["Se", "4e", 0, 0, 0.1613]], "relaxed_in": "r²SCAN+rVV10", "before_relaxation": {"source": "a calculated one from the Alexandria database", "space_group": "I4/mmm", "cell": {"a": 4.995, "c": 16.585}, "sites": [["Ba", "4e", 0, 0, 0.3569], ["Ti", "2a", 0, 0, 0], ["Se", "4c", 0, 0.5, 0], ["Se", "4e", 0, 0, 0.1606]]}}, "values": {"formation_energy_eV_per_atom": -1.928, "energy_above_hull_meV_per_atom": 44, "cohesive_energy_eV_per_atom": 4.81, "band_gap_eV": 0.0, "states_at_fermi_level_per_eV_per_atom": 0.06, "unenhanced_sommerfeld_coefficient_mJ_per_K2_per_mol_of_atoms": 0.14, "density_g_per_cm3": 5.29, "volume_Å3_per_atom": 28.63, "magnetic_order": "none", "dimensions_of_bonding": 3, "is_polar": false, "nearest_neighbours_Å": {"Ti–Se": 2.48, "Ba–Se": 3.21}, "neighbours": {"Ba": "9 Se (1 at 3.21, 4 at 3.40 and 4 at 3.51 Å)", "Ti": "6 Se (4 at 2.48 and 2 at 2.64 Å) [TiSe₆ octahedron]", "Se1": "2 Ti at 2.48 Å (180° apart) and 4 Ba at 3.40 Å", "Se2": "1 Ti at 2.64 Å and 5 Ba (1 at 3.21 and 4 at 3.51 Å)"}, "lowest_mixture_of_other_formulas": [{"formula": "Ba3TiSe5", "space_group": "I4/mcm", "share_of_atoms": 0.643, "formation_energy_eV_per_atom": -2.067, "structure_is_by_analogy": true}, {"formula": "BaTiSe3", "space_group": "P6_3/mmc", "share_of_atoms": 0.357, "formation_energy_eV_per_atom": -1.766, "structure_is_from": "the Materials Project"}], "energy_above_that_mixture_meV_per_atom": 32}, "notes_on_the_results": {"notes": ["The states at the Fermi level are averaged over about 0.1 eV. Its bands overlap so little that this average may be what gives it most of them, so they and the Sommerfeld coefficient are only rough.", "Through its 9 Se, Ba shares faces with 5 Ba and 4 Ti, edges with 4 Ba, and corners with 8 Ba and 1 Ti. Through its 6 Se, Ti shares faces with 8 Ba, and corners with 2 Ba and 4 Ti (Ti–Se–Ti 180°).", "The crystal lies 44 meV per atom above another structure of this formula, one from Alexandria in space group P2_1/m. That structure has a formation energy of −1.971 eV per atom and 31.1 Å³ per atom, and is listed with 14 atoms in its primitive cell. On its own mesh of k-points, that structure's gap is 2.2 eV in r²SCAN+rVV10.", "No lower state came from starting with parallel spins.", "It has no gap, as the valence and conduction bands overlap, by at least 0.16 eV.", "Its bands, in r²SCAN+rVV10, touch or overlap only slightly, and that functional can close a real gap."], "on_the_method": {"known_error": "On compounds with a large volume per atom in our tests, it missed measured formation enthalpies by 0.06 eV per atom and volumes by 1.7% on average. Its competing phases and elements may have used any of our builds. Put on one zero, their energies agreed within 0.13 meV per atom in nine of ten, but about one magnetic run in fifty ended in another state."}}, "run_times": {"relaxation_and_ground_state": ["The learned potential PET-MAD, first guess at the structure, which DFT may not use (7 atoms): 17 s on 4 vCPUs (AMD EPYC).", "r²SCAN+rVV10 single point, 5 runs (7 atoms): from 15 s (147 k-points, light settings) to 28 s (512 k-points) on 4 vCPUs (Intel Xeon), summing to 1.7 min.", "r²SCAN+rVV10 relaxation (7 atoms, 100 k-points, 5 steps): 27 s on 4 vCPUs (Intel Xeon).", "r²SCAN+rVV10 relaxation (7 atoms, 243 k-points, 4 steps): 8 s on 16 vCPUs (AMD EPYC).", "r²SCAN+rVV10 single point with band energies, 2 runs (7 atoms, 243 k-points): 4 s (bands at 127 k-points) and 12 s (bands at 349 k-points) on 16 vCPUs (AMD EPYC).", "r²SCAN+rVV10 single point with band energies, 2 runs (7 atoms, 243 k-points): 13 s (bands at 10 k-points) and 15 s (bands at 20 k-points) on 4 vCPUs (Intel Xeon).", "Together these used 18 vCPU-minutes."]}}